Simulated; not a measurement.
{"formula": "CsI7Br12", "space_group": "P-1", "property": "Bader charges", "method": {"name": "r²SCAN+rVV10, with Bader's analysis of the density", "program": "our DFT code", "known_error": "In our tests on over 100 crystals, our DFT code's and VASP's mean charges of an element differed by 0.01 e in the median, and by about 0.3 e at most, in perchlorates, where our DFT code's match a calculation with all the electrons."}, "notes": ["Sites are numbered by element in the order of the structure's list, and are given only where an element's atoms differ by 0.05 e or more.", "A Bader charge is not an oxidation state: in a salt it's usually smaller, and in an alloy it also counts how the atoms share the space.", "Our own script averages the atoms' charges, and gives any maximum of the density on a bond between two like atoms of a non-metal or metalloid to those atoms.", "The values leave out spin–orbit coupling."], "caution": "The crystal's structure or ground state is in some doubt; see the notes after the results.", "structure": {"cell": {"a": 9.688, "b": 10.774, "c": 9.18, "alpha": 99.82, "beta": 88.98, "gamma": 118.03}, "sites": [["Cs", "1a", 0, 0, 0], ["I", "1g", 0, 0.5, 0.5], ["I", "2i", 0.0929, 0.3694, 0.8498], ["I", "2i", 0.289, 0.295, 0.3978], ["I", "2i", 0.4188, 0.8354, 0.031], ["Br", "2i", 0.1045, 0.7608, 0.4236], ["Br", "2i", 0.1853, 0.7705, 0.8382], ["Br", "2i", 0.2683, 0.4998, 0.0917], ["Br", "2i", 0.2927, 0.0586, 0.2889], ["Br", "2i", 0.309, 0.5665, 0.5206], ["Br", "2i", 0.3579, 0.1195, 0.7737]], "relaxed_in": "r²SCAN+rVV10", "starting_structure": "a calculated one from the Alexandria database"}, "values": {"mean_charges_e": {"Cs": 0.87, "I": 0.39, "Br": -0.3}, "charges_of_unlike_sites_e": {"I1": 0.75, "I2": 0.23, "I3": 0.24, "I4": 0.53, "Br1": -0.25, "Br2": -0.36, "Br3": -0.25, "Br4": -0.34, "Br5": -0.26, "Br6": -0.34}, "mean_basin_volumes_Å3": {"Cs": 41.2, "I": 39.2, "Br": 38.0}}, "ground_state": {"method": "r²SCAN+rVV10", "program": "our DFT code", "energy_above_hull_meV_per_atom": 70, "magnetic_order": "none"}, "notes_on_the_results": {"notes": ["The basins leave out 7% of the cell, where the density is under 0.001 electrons per bohr³.", "The remaining notes are on the crystal's structure and ground state.", "The crystal's relaxation moved far from the starting structure.", "In r²SCAN+rVV10, a gap as narrow as this crystal's is often half the real one, or less."]}, "run_times": {"this_property": ["Our DFT code, r²SCAN+rVV10 single point with Bader charges (20 atoms, 60 k-points): 45 s on 16 vCPUs (Intel Xeon)."]}}